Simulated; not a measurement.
{"formula": "K2BeSnCl6", "space_group": "R3", "property": "spin–orbit splittings at the band edges", "method": {"name": "r²SCAN with spin–orbit coupling", "program": "dft", "known_error": "In our tests on 11 semiconductors with no atom heavier than tellurium, r²SCAN's split-off energies were typically 5% under the measured ones (in Carrier and Wei, arXiv:cond-mat/0403409), while its gaps are usually too narrow, and its spin splittings have had only one test against measurement (Sakano et al., arXiv:1205.3005)."}, "notes": ["The bands, and so the gap, were made self-consistent with spin–orbit coupling, with no atom moved.", "Coordinates of k are in the reciprocal axes of the conventional cell.", "The remaining notes are on the crystal's structure and ground state.", "The gap of a halide in r²SCAN+rVV10 is typically 25 to 35% too narrow, by our tests."], "structure": {"cell": {"a": 7.195, "c": 20.635}, "sites": [["K", "3a", 0, 0, 0], ["K", "3a", 0, 0, 0.5001], ["Be", "3a", 0, 0, 0.2481], ["Sn", "3a", 0, 0, 0.8032], ["Cl", "9b", 0.0541, 0.6995, 0.4049], ["Cl", "9b", 0.065, 0.3999, 0.9131]], "relaxed_in": "r²SCAN+rVV10", "starting_structure": "a calculated one from the Alexandria database"}, "values": {"r²SCAN_gap_without_the_coupling_eV": 4.46, "r²SCAN_gap_with_the_coupling_eV": 4.4, "valence_top_at": "near k = (0.28, −0.17, 1.44)", "conduction_bottom_at": "near k = (0.47, −0.01, 0.47)", "valence_spin_splitting_meV": 4, "conduction_spin_splitting_meV": 11, "conduction_spin_splitting_coefficient_α_eV_Å": 0.14}, "ground_state": {"method": "r²SCAN+rVV10", "program": "dft", "energy_above_hull_meV_per_atom": 84, "magnetic_order": "none"}, "notes_on_the_results": {"notes": ["Without the coupling, neither edge is a threefold level that lies clear of the other bands, so no split-off energy is given.", "Spins at the valence edge: the band's two branches lie 3.9 meV apart. The edge is a valley away from the k-points at which time reversal makes them meet, so it has no linear coefficient.", "Spins at the conduction edge: the band's two branches lie 11 meV apart. The edge lies 0.039 Å⁻¹ from the zone-boundary point k = (0.5, 0, 0.5), where time reversal makes them meet, and 2.4 meV lower than the band there. Near that point they part by 2αk, with a linear coefficient α of 0.14 eV Å roughly along [1 1 0], 0.07 roughly along [1 3 −3], and next to nothing at right angles to both. The spins mix Rashba's pattern with a radial one. Their component along any one axis makes up at most 75% of their squared length, with each direction of k weighted by its splitting squared. The points that are equivalent to it, or nearly, have other axes, and over them all the share is 38%. Rashba's pattern makes up 43% of the spins' squared length, with the same weights."]}, "run_times": {"this_property": ["r²SCAN single point, 2 runs (10 atoms): 11 s (50 k-points) and 23 s (162 k-points) on 4 vCPUs (Intel Xeon).", "r²SCAN single point with band energies, 2 runs (10 atoms, 50 k-points): 27 s (bands at 42 k-points) and 33 s (bands at 52 k-points) on 4 vCPUs (Intel Xeon).", "r²SCAN+SOC single point with band energies (10 atoms, 50 k-points, with a search for the band edges over many further k-points): 56 s on 16 vCPUs (Intel Xeon).", "Together these used 21 vCPU-minutes."]}}